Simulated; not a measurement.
{"formula": "Tl2Zr3OF12", "space_group": "R-3m", "property": "shifts of the vibrations at Γ with pressure", "method": {"name": "harmonic modes at Γ, from force constants by perturbation theory in r²SCAN, in cells with 2% less and more volume, with the shape and atoms relaxed", "program": "The DFT code, with our own scripts for the modes and their slopes", "known_error": "In our tests on 14 insulators without moments, half of 62 measured slopes, all under 10 cm⁻¹ per GPa, were met within 0.4, and nine in ten within 1.1."}, "notes": ["A Grüneisen parameter is −d ln ν/d ln V, and a slope is that times the frequency over the bulk modulus, both at zero pressure and 0 K.", "Under 50 cm⁻¹ neither a Grüneisen parameter nor a slope counts as a value, since a small error in the forces can change them much.", "In our tests, two codes' Grüneisen parameters differed by up to 0.15 for lines above 170 cm⁻¹, and mostly by up to 0.4 for those from 90 to 150, and none under 90 was compared. For a line near 90 cm⁻¹ that pressure softens fast, they were −5.9 and −4.4.", "Polar modes are taken at their transverse frequencies.", "The vibrations are calculated without spin–orbit coupling, which can shift them with such heavy atoms.", "The remaining notes are on the crystal's structure and ground state.", "The gap of a halide in r²SCAN is typically 25 to 35% too narrow, by our tests."], "values": {"highest_mode_slope_cm-1_per_GPa": 4.6, "highest_mode_gruneisen_parameter": 0.44, "least_gruneisen_parameter_of_modes_from_50_cm-1": 0.2, "modes": [{"frequency_cm-1": 26, "symmetry": "A2u", "allowed_in": "infrared", "gruneisen_parameter": null, "slope_cm-1_per_GPa": null, "kinetic_energy_and_motion": "Tl 86%"}, {"frequency_cm-1": 32, "symmetry": "Eu", "allowed_in": "infrared", "gruneisen_parameter": null, "slope_cm-1_per_GPa": null, "kinetic_energy_and_motion": "Tl 78%"}, {"frequency_cm-1": 35, "symmetry": "Eg", "allowed_in": "Raman", "gruneisen_parameter": null, "slope_cm-1_per_GPa": null, "kinetic_energy_and_motion": "Tl 98%"}, {"frequency_cm-1": 45, "symmetry": "A1g", "allowed_in": "Raman", "gruneisen_parameter": null, "slope_cm-1_per_GPa": null, "kinetic_energy_and_motion": "Tl 100%"}, {"frequency_cm-1": 46, "symmetry": "A2u", "allowed_in": "infrared", "gruneisen_parameter": null, "slope_cm-1_per_GPa": null, "kinetic_energy_and_motion": "Tl 99%"}, {"frequency_cm-1": 49, "symmetry": "Eu", "allowed_in": "infrared", "gruneisen_parameter": null, "slope_cm-1_per_GPa": null, "kinetic_energy_and_motion": "Tl 94%"}, {"frequency_cm-1": 64, "symmetry": "A2u", "allowed_in": "infrared", "gruneisen_parameter": 6.0, "slope_cm-1_per_GPa": 6.2, "kinetic_energy_and_motion": "Tl 68%, F 21%"}, {"frequency_cm-1": 69, "symmetry": "Eg", "allowed_in": "Raman", "gruneisen_parameter": 0.3, "slope_cm-1_per_GPa": 0.3, "kinetic_energy_and_motion": "Zr 53%, F 44%"}, {"frequency_cm-1": 73, "symmetry": "Eu", "allowed_in": "infrared", "gruneisen_parameter": 1.6, "slope_cm-1_per_GPa": 1.9, "kinetic_energy_and_motion": "Tl 77%"}, {"frequency_cm-1": 112, "symmetry": "Eg", "allowed_in": "Raman", "gruneisen_parameter": 1.6, "slope_cm-1_per_GPa": 2.9, "kinetic_energy_and_motion": "F 99%"}, {"frequency_cm-1": 114, "symmetry": "A1u", "allowed_in": "neither Raman nor infrared", "gruneisen_parameter": 0.7, "slope_cm-1_per_GPa": 1.3, "kinetic_energy_and_motion": "Zr 62%, F 38%"}, {"frequency_cm-1": 114, "symmetry": "Eu", "allowed_in": "infrared", "gruneisen_parameter": 0.5, "slope_cm-1_per_GPa": 0.9, "kinetic_energy_and_motion": "F 50%, Zr 46%"}, {"frequency_cm-1": 123, "symmetry": "A2g", "allowed_in": "neither Raman nor infrared", "gruneisen_parameter": 0.6, "slope_cm-1_per_GPa": 1.1, "kinetic_energy_and_motion": "F 69%, Zr 31%"}, {"frequency_cm-1": 130, "symmetry": "Eu", "allowed_in": "infrared", "gruneisen_parameter": 0.8, "slope_cm-1_per_GPa": 1.7, "kinetic_energy_and_motion": "F 86%"}, {"frequency_cm-1": 135, "symmetry": "A2g", "allowed_in": "neither Raman nor infrared", "gruneisen_parameter": 0.4, "slope_cm-1_per_GPa": 0.8, "kinetic_energy_and_motion": "F 89%"}, {"frequency_cm-1": 138, "symmetry": "A2u", "allowed_in": "infrared", "gruneisen_parameter": 1.4, "slope_cm-1_per_GPa": 3.1, "kinetic_energy_and_motion": "F 97%"}, {"frequency_cm-1": 146, "symmetry": "Eg", "allowed_in": "Raman", "gruneisen_parameter": 0.7, "slope_cm-1_per_GPa": 1.6, "kinetic_energy_and_motion": "F 71%, Zr 28%"}, {"frequency_cm-1": 158, "symmetry": "Eu", "allowed_in": "infrared", "gruneisen_parameter": 1.2, "slope_cm-1_per_GPa": 3.1, "kinetic_energy_and_motion": "F 76%, Zr 23%"}, {"frequency_cm-1": 169, "symmetry": "Eg", "allowed_in": "Raman", "gruneisen_parameter": 1.1, "slope_cm-1_per_GPa": 2.9, "kinetic_energy_and_motion": "F 79%, Zr 19%"}, {"frequency_cm-1": 170, "symmetry": "A1g", "allowed_in": "Raman", "gruneisen_parameter": 1.52, "slope_cm-1_per_GPa": 4.2, "kinetic_energy_and_motion": "F 94%"}, {"frequency_cm-1": 173, "symmetry": "Eu", "allowed_in": "infrared", "gruneisen_parameter": 0.71, "slope_cm-1_per_GPa": 2.0, "kinetic_energy_and_motion": "F 80%, Zr 19%"}, {"frequency_cm-1": 173, "symmetry": "A2g", "allowed_in": "neither Raman nor infrared", "gruneisen_parameter": 0.75, "slope_cm-1_per_GPa": 2.1, "kinetic_energy_and_motion": "Zr 52%, F 48%"}, {"frequency_cm-1": 175, "symmetry": "A1g", "allowed_in": "Raman", "gruneisen_parameter": 0.73, "slope_cm-1_per_GPa": 2.1, "kinetic_energy_and_motion": "Zr 47%, F 39%"}, {"frequency_cm-1": 177, "symmetry": "A1u", "allowed_in": "neither Raman nor infrared", "gruneisen_parameter": 0.71, "slope_cm-1_per_GPa": 2.0, "kinetic_energy_and_motion": "F 86%"}, {"frequency_cm-1": 188, "symmetry": "Eg", "allowed_in": "Raman", "gruneisen_parameter": 0.91, "slope_cm-1_per_GPa": 2.8, "kinetic_energy_and_motion": "F 94%"}, {"frequency_cm-1": 197, "symmetry": "A2u", "allowed_in": "infrared", "gruneisen_parameter": 0.45, "slope_cm-1_per_GPa": 1.4, "kinetic_energy_and_motion": "F 87%"}, {"frequency_cm-1": 203, "symmetry": "Eu", "allowed_in": "infrared", "gruneisen_parameter": 0.44, "slope_cm-1_per_GPa": 1.5, "kinetic_energy_and_motion": "F 89%"}, {"frequency_cm-1": 214, "symmetry": "Eg", "allowed_in": "Raman", "gruneisen_parameter": 0.59, "slope_cm-1_per_GPa": 2.0, "kinetic_energy_and_motion": "Zr 54%, F 46%"}, {"frequency_cm-1": 217, "symmetry": "A2u", "allowed_in": "infrared", "gruneisen_parameter": 0.63, "slope_cm-1_per_GPa": 2.2, "kinetic_energy_and_motion": "F 51%, O 33%, Zr 16%"}, {"frequency_cm-1": 223, "symmetry": "A1g", "allowed_in": "Raman", "gruneisen_parameter": 0.51, "slope_cm-1_per_GPa": 1.8, "kinetic_energy_and_motion": "F 63%, O 26%"}, {"frequency_cm-1": 231, "symmetry": "Eu", "allowed_in": "infrared", "gruneisen_parameter": 0.84, "slope_cm-1_per_GPa": 3.1, "kinetic_energy_and_motion": "F 50%, Zr 49%"}, {"frequency_cm-1": 244, "symmetry": "Eg", "allowed_in": "Raman", "gruneisen_parameter": 0.86, "slope_cm-1_per_GPa": 3.4, "kinetic_energy_and_motion": "F 79%, Zr 20%"}, {"frequency_cm-1": 248, "symmetry": "Eu", "allowed_in": "infrared", "gruneisen_parameter": 0.34, "slope_cm-1_per_GPa": 1.4, "kinetic_energy_and_motion": "F 90%"}, {"frequency_cm-1": 256, "symmetry": "Eg", "allowed_in": "Raman", "gruneisen_parameter": 0.81, "slope_cm-1_per_GPa": 3.4, "kinetic_energy_and_motion": "F 60%, Zr 39%"}, {"frequency_cm-1": 274, "symmetry": "A1g", "allowed_in": "Raman", "gruneisen_parameter": 0.45, "slope_cm-1_per_GPa": 2.0, "kinetic_energy_and_motion": "F 87%"}, {"frequency_cm-1": 280, "symmetry": "Eg", "allowed_in": "Raman", "gruneisen_parameter": 0.38, "slope_cm-1_per_GPa": 1.7, "kinetic_energy_and_motion": "F 87%"}, {"frequency_cm-1": 286, "symmetry": "Eu", "allowed_in": "infrared", "gruneisen_parameter": 0.54, "slope_cm-1_per_GPa": 2.5, "kinetic_energy_and_motion": "F 95%"}, {"frequency_cm-1": 290, "symmetry": "A1u", "allowed_in": "neither Raman nor infrared", "gruneisen_parameter": 1.52, "slope_cm-1_per_GPa": 7.1, "kinetic_energy_and_motion": "F 98%; stretches Zr–F"}, {"frequency_cm-1": 297, "symmetry": "A2u", "allowed_in": "infrared", "gruneisen_parameter": 0.23, "slope_cm-1_per_GPa": 1.1, "kinetic_energy_and_motion": "F 86%"}, {"frequency_cm-1": 297, "symmetry": "A2g", "allowed_in": "neither Raman nor infrared", "gruneisen_parameter": 1.35, "slope_cm-1_per_GPa": 6.5, "kinetic_energy_and_motion": "F 100%; stretches Zr–F"}, {"frequency_cm-1": 305, "symmetry": "A2u", "allowed_in": "infrared", "gruneisen_parameter": 0.38, "slope_cm-1_per_GPa": 1.9, "kinetic_energy_and_motion": "F 68%, Zr 30%"}, {"frequency_cm-1": 312, "symmetry": "Eu", "allowed_in": "infrared", "gruneisen_parameter": 0.92, "slope_cm-1_per_GPa": 4.7, "kinetic_energy_and_motion": "F 98%; stretches Zr–F"}, {"frequency_cm-1": 313, "symmetry": "A1g", "allowed_in": "Raman", "gruneisen_parameter": 0.47, "slope_cm-1_per_GPa": 2.4, "kinetic_energy_and_motion": "F 80%, Zr 20%"}, {"frequency_cm-1": 324, "symmetry": "Eu", "allowed_in": "infrared", "gruneisen_parameter": 1.11, "slope_cm-1_per_GPa": 5.8, "kinetic_energy_and_motion": "F 91%; stretches Zr–F"}, {"frequency_cm-1": 328, "symmetry": "Eg", "allowed_in": "Raman", "gruneisen_parameter": 1.13, "slope_cm-1_per_GPa": 6.0, "kinetic_energy_and_motion": "F 92%; stretches Zr–F"}, {"frequency_cm-1": 328, "symmetry": "A2u", "allowed_in": "infrared", "gruneisen_parameter": 0.2, "slope_cm-1_per_GPa": 1.1, "kinetic_energy_and_motion": "F 81%, Zr 15%"}, {"frequency_cm-1": 329, "symmetry": "A2g", "allowed_in": "neither Raman nor infrared", "gruneisen_parameter": 1.39, "slope_cm-1_per_GPa": 7.4, "kinetic_energy_and_motion": "F 100%; stretches Zr–F"}, {"frequency_cm-1": 337, "symmetry": "A1u", "allowed_in": "neither Raman nor infrared", "gruneisen_parameter": 0.76, "slope_cm-1_per_GPa": 4.1, "kinetic_energy_and_motion": "F 81%, Zr 19%; stretches Zr–F"}, {"frequency_cm-1": 337, "symmetry": "A1g", "allowed_in": "Raman", "gruneisen_parameter": 0.28, "slope_cm-1_per_GPa": 1.6, "kinetic_energy_and_motion": "F 72%, Zr 19%"}, {"frequency_cm-1": 357, "symmetry": "Eg", "allowed_in": "Raman", "gruneisen_parameter": 0.64, "slope_cm-1_per_GPa": 3.7, "kinetic_energy_and_motion": "F 67%, Zr 28%; stretches Zr–F"}, {"frequency_cm-1": 373, "symmetry": "A1g", "allowed_in": "Raman", "gruneisen_parameter": 0.58, "slope_cm-1_per_GPa": 3.5, "kinetic_energy_and_motion": "Zr 50%, F 44%"}, {"frequency_cm-1": 373, "symmetry": "Eu", "allowed_in": "infrared", "gruneisen_parameter": 1.31, "slope_cm-1_per_GPa": 7.9, "kinetic_energy_and_motion": "F 95%; stretches Zr–F"}, {"frequency_cm-1": 381, "symmetry": "A1u", "allowed_in": "neither Raman nor infrared", "gruneisen_parameter": 1.52, "slope_cm-1_per_GPa": 9.4, "kinetic_energy_and_motion": "F 97%; stretches Zr–F"}, {"frequency_cm-1": 392, "symmetry": "A2u", "allowed_in": "infrared", "gruneisen_parameter": 0.51, "slope_cm-1_per_GPa": 3.2, "kinetic_energy_and_motion": "F 70%, Zr 30%"}, {"frequency_cm-1": 394, "symmetry": "Eg", "allowed_in": "Raman", "gruneisen_parameter": 0.96, "slope_cm-1_per_GPa": 6.1, "kinetic_energy_and_motion": "F 93%; stretches Zr–F"}, {"frequency_cm-1": 400, "symmetry": "Eu", "allowed_in": "infrared", "gruneisen_parameter": 0.5, "slope_cm-1_per_GPa": 3.2, "kinetic_energy_and_motion": "F 56%, Zr 42%; stretches Zr–F"}, {"frequency_cm-1": 410, "symmetry": "A2g", "allowed_in": "neither Raman nor infrared", "gruneisen_parameter": 1.27, "slope_cm-1_per_GPa": 8.4, "kinetic_energy_and_motion": "F 94%; stretches Zr–F"}, {"frequency_cm-1": 411, "symmetry": "A1g", "allowed_in": "Raman", "gruneisen_parameter": 0.51, "slope_cm-1_per_GPa": 3.4, "kinetic_energy_and_motion": "F 51%, O 41%"}, {"frequency_cm-1": 418, "symmetry": "A2u", "allowed_in": "infrared", "gruneisen_parameter": 0.57, "slope_cm-1_per_GPa": 3.9, "kinetic_energy_and_motion": "O 43%, F 31%, Zr 25%"}, {"frequency_cm-1": 426, "symmetry": "Eg", "allowed_in": "Raman", "gruneisen_parameter": 1.0, "slope_cm-1_per_GPa": 6.9, "kinetic_energy_and_motion": "F 92%; stretches Zr–F"}, {"frequency_cm-1": 445, "symmetry": "Eu", "allowed_in": "infrared", "gruneisen_parameter": 0.86, "slope_cm-1_per_GPa": 6.2, "kinetic_energy_and_motion": "F 83%, Zr 16%; stretches Zr–F"}, {"frequency_cm-1": 450, "symmetry": "A2u", "allowed_in": "infrared", "gruneisen_parameter": 0.81, "slope_cm-1_per_GPa": 5.9, "kinetic_energy_and_motion": "F 79%, Zr 20%; stretches Zr–F"}, {"frequency_cm-1": 495, "symmetry": "Eu", "allowed_in": "infrared", "gruneisen_parameter": 0.72, "slope_cm-1_per_GPa": 5.8, "kinetic_energy_and_motion": "F 85%; stretches Zr–F"}, {"frequency_cm-1": 498, "symmetry": "Eg", "allowed_in": "Raman", "gruneisen_parameter": 0.69, "slope_cm-1_per_GPa": 5.6, "kinetic_energy_and_motion": "F 77%, Zr 18%; stretches Zr–F"}, {"frequency_cm-1": 504, "symmetry": "Eg", "allowed_in": "Raman", "gruneisen_parameter": 0.32, "slope_cm-1_per_GPa": 2.6, "kinetic_energy_and_motion": "F 96%; stretches Zr–F"}, {"frequency_cm-1": 521, "symmetry": "A2u", "allowed_in": "infrared", "gruneisen_parameter": 0.6, "slope_cm-1_per_GPa": 5.1, "kinetic_energy_and_motion": "F 99%; stretches Zr–F"}, {"frequency_cm-1": 529, "symmetry": "A1g", "allowed_in": "Raman", "gruneisen_parameter": 0.34, "slope_cm-1_per_GPa": 2.9, "kinetic_energy_and_motion": "F 99%; stretches Zr–F"}, {"frequency_cm-1": 570, "symmetry": "A1g", "allowed_in": "Raman", "gruneisen_parameter": 0.48, "slope_cm-1_per_GPa": 4.4, "kinetic_energy_and_motion": "F 70%, Zr 29%; stretches Zr–F"}, {"frequency_cm-1": 652, "symmetry": "Eu", "allowed_in": "infrared", "gruneisen_parameter": 0.45, "slope_cm-1_per_GPa": 4.7, "kinetic_energy_and_motion": "O 74%, F 24%; stretches Zr–O"}, {"frequency_cm-1": 658, "symmetry": "Eg", "allowed_in": "Raman", "gruneisen_parameter": 0.44, "slope_cm-1_per_GPa": 4.6, "kinetic_energy_and_motion": "O 76%, F 21%; stretches Zr–O"}], "bulk_modulus_GPa": 62, "percent_change_of_axes_for_1_percent_of_volume": {"a": 0.19, "c": 0.63}}, "structure": {"cell": {"a": 7.742, "c": 29.855}, "sites": [["Tl", "3a", 0, 0, 0], ["Tl", "3b", 0, 0, 0.5], ["Tl", "6c", 0, 0, 0.1387], ["Zr", "18h", 0.1511, 0.8489, 0.2729], ["O", "6c", 0, 0, 0.2878], ["F", "18f", 0.3517, 0, 0], ["F", "18h", 0.1118, 0.8882, 0.5947], ["F", "18h", 0.1435, 0.8565, 0.2062], ["F", "18h", 0.1645, 0.8355, 0.9254]], "relaxed_in": "r²SCAN", "starting_structure": "a measured one from the Crystallography Open Database"}, "ground_state": {"method": "r²SCAN", "program": "dft", "energy_above_hull_meV_per_atom": 0, "magnetic_order": "none"}, "notes_on_the_results": {"notes": ["A separate calculation of its harmonic spectrum, by frozen waves, found no imaginary mode at its own wavevectors."]}, "run_times": {"this_property": ["r²SCAN relaxation in a fixed cell, 5 runs (36 atoms, 108 k-points): from 12 s (1 step) to 36 s (6 steps) on 16 vCPUs (AMD EPYC), summing to 2.1 min.", "r²SCAN DFPT Γ-point phonons with their ground state, 3 runs (36 atoms, 25 k-points): 95 s to 2.2 min each on 16 vCPUs (Intel Xeon), summing to 5.4 min.", "Together these used 2.0 vCPU-hours."]}}